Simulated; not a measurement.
{"formula": "ZnO", "space_group": "P6_3mc", "property": "band gap under pressure", "method": {"name": "r²SCAN, from cells of slightly less and more volume with the shape and atoms relaxed, at 0 K", "program": "dft", "known_error": "In our tests of r²SCAN on nine mostly stiff crystals without moments, the gap's dE/d ln V was on average 1.0 eV from the measured one and its dE/dP 7 meV per GPa, though a soft crystal's error per GPa can be many times that."}, "notes": ["The remaining notes are on the crystal's structure and ground state.", "The gap of an oxide of Zn, Cd, In or tetravalent Sn in r²SCAN is often half the real one."], "values": {"gap_slope_with_pressure_meV_per_GPa": 10.0, "gap_slope_with_log_volume_eV": -1.5, "least_direct_gap_slope_with_log_volume_eV": -1.5, "hydrostatic_bulk_modulus_GPa": 150}, "measured": ["The measured slope of the gap with pressure is 24.7 meV/GPa (quoted by Wagner et al., arXiv:1312.0529, 2013).", "The measured bulk modulus is 143 GPa, from the elastic constants, on a single crystal (quoted by Toher et al., arXiv:1611.05714, 2016).", "Crystals usually soften as they warm, so a modulus that is measured at room temperature tends to lie below the true one at 0 K.", "Measured: bulk modulus 142.4 GPa (wurtzite).", "Measured: bulk modulus 143.5 GPa (hexagonal, single crystal, 293 K, Reuss value from single-crystal elastic constants).", "Measured: bulk modulus 141.4 GPa.", "Measured: pressure slope of the gap 23.6 meV/GPa (wurtzite, powder, A-exciton ground state, micron-size particles, optical absorption).", "Measured: pressure slope of the gap 23.5 meV/GPa."], "structure": {"cell": {"a": 3.236, "c": 5.21}, "sites": [["Zn", "2b", "1/3", "2/3", 0], ["O", "2b", "1/3", "2/3", 0.3798]], "relaxed_in": "r²SCAN", "starting_structure": "a measured one from the Crystallography Open Database"}, "ground_state": {"method": "r²SCAN", "program": "dft", "energy_above_hull_meV_per_atom": 0, "band_gap_eV": 1.24, "magnetic_order": "none"}, "notes_on_the_results": {"notes": ["With 2% less and more volume (steps of 0.02 in ln V), and the shape and atoms relaxed, the pressure changes by +3.14 and −2.87 GPa, which is a bulk modulus of 150 GPa. Each 1% of volume changes a by 0.33% and c by 0.34%.", "The r²SCAN gap changes by +30 meV when squeezed and by −30 meV when stretched, so dE/d ln V is −1.50 eV and dE/dP is 10.0 meV per GPa.", "The gap stays direct, so the least direct gap has nearly the same slope."]}, "run_times": {"this_property": ["r²SCAN relaxation in a fixed cell, 5 runs (4 atoms, 1,008 k-points): from 5 s (1 step) to 8 s (4 steps) on 4 vCPUs (AMD EPYC), summing to 31 s.", "r²SCAN single point with band energies, 3 runs (4 atoms, 245 k-points, bands at 60 k-points): 2 to 4 s each on 4 vCPUs (AMD EPYC), summing to 8 s.", "Together these used 2.6 vCPU-minutes."]}}